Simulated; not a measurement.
{"formula": "Tl2Te", "space_group": "C2/c", "property": "relaxed structure and ground state", "method": {"name": "PBE", "program": "dft", "in_general": "The crystal is relaxed with density functional theory in a plane-wave PAW code, using PBE, a GGA functional, with spin. DFT starts from a learned potential's guess (PET-MAD or PET-OMat) where that lies near the starting structure, and from the starting structure too where the guess goes far. A few collinear magnetic orders are tried wherever a moment survives, and the relaxation keeps the starting symmetry unless such an order lowers it. All this is at 0 K, for perfectly ordered crystals, without zero-point energy, spin–orbit coupling, a Hubbard U or long-range dispersion forces.", "caveats": ["Spin–orbit coupling, which is left out, may narrow or close this gap. In our tests on 202 insulators with thallium, pooled over methods from PBE and r²SCAN to hybrids and G₀W₀, it took 0.15 eV off the gap in the median, and up to 1.0."]}, "values": {"volume_Å3_per_atom": 36.21, "density_g_per_cm3": 8.2, "formation_energy_eV_per_atom": -0.299, "band_gap_eV": 0.69, "least_direct_gap_eV": 0.69, "magnetic_order": "none"}, "structure": {"cell": {"a": 16.275, "b": 9.204, "c": 32.264, "beta": 98.53}, "sites": [["Tl", "8f", 0.007, 0.2251, 0.1489], ["Tl", "8f", 0.0402, 0.2782, 0.8102], ["Tl", "8f", 0.091, 0.1147, 0.5885], ["Tl", "8f", 0.0752, 0.4256, 0.9277], ["Tl", "8f", 0.109, 0.4258, 0.2424], ["Tl", "8f", 0.1314, 0.4622, 0.0373], ["Tl", "8f", 0.1277, 0.0769, -0.0033], ["Tl", "8f", 0.1511, 0.0536, 0.6982], ["Tl", "8f", 0.195, 0.0858, 0.3115], ["Tl", "8f", 0.206, 0.216, 0.4328], ["Tl", "8f", 0.228, 0.235, 0.124], ["Te", "4e", 0, 0.0933, 0.25], ["Te", "8f", 0.0405, 0.2518, 0.4879], ["Te", "8f", 0.1055, 0.4315, 0.6294], ["Te", "8f", 0.1054, 0.0769, 0.8934], ["Te", "8f", 0.1584, 0.4212, 0.3514], ["Te", "8f", 0.231, 0.2611, 0.7735]], "relaxed_in": "PBE", "starting_structure": "a measured one from the Crystallography Open Database", "before_relaxation": {"space_group": "C2/c", "cell": {"a": 15.662, "b": 8.987, "c": 31.196, "beta": 100.76}, "sites": [["Tl", "8f", 0.0086, 0.2388, 0.1425], ["Tl", "8f", 0.0395, 0.2594, 0.8078], ["Tl", "8f", 0.083, 0.0902, 0.5849], ["Tl", "8f", 0.083, 0.4103, 0.9298], ["Tl", "8f", 0.1055, 0.4425, 0.2383], ["Tl", "8f", 0.1348, 0.4749, 0.036], ["Tl", "8f", 0.1456, 0.0757, 0.0003], ["Tl", "8f", 0.1486, 0.0452, 0.695], ["Tl", "8f", 0.195, 0.0964, 0.3124], ["Tl", "8f", 0.2144, 0.2439, 0.4379], ["Tl", "8f", 0.2205, 0.2372, 0.1204], ["Te", "4e", 0, 0.0988, 0.25], ["Te", "8f", 0.0317, 0.2437, 0.4825], ["Te", "8f", 0.1048, 0.41, 0.6284], ["Te", "8f", 0.1131, 0.0634, 0.895], ["Te", "8f", 0.1584, 0.434, 0.3511], ["Te", "8f", 0.2307, 0.2498, 0.774]]}}, "measured": ["Measured at 293 K: a = 15.662 Å, b = 8.987 Å, c = 31.196 Å and β = 100.76° (Černý et al., Acta Crystallographica C, 2002; COD 2012689). The relaxed volume is 10.8% larger. In the measured cell, the relaxed fractional coordinates put the farthest atom 0.31 Å from its measured place."], "notes_on_the_results": {"notes": ["Relaxed Tl₂Te: space group C2/c, 66 atoms in the primitive cell, 36.21 Å³ per atom, 8.20 g/cm³", "Neighbours: Tl1 has 4 Te at 3.24 to 3.64 Å and 3 Tl (1 at 3.67, 1 at 3.72 and 1 at 3.80 Å) [TlTe₄, with angles of 84 to 147°]. Tl2 has 5 Te at 3.30 to 3.94 Å and 6 Tl at 3.71 to 4.05 Å. Tl3 has 3 Te (1 at 3.19, 1 at 3.35 and 1 at 3.47 Å) and 2 Tl at 3.57 Å [TlTe₃, with angles of 92, 93 and 96°]. Tl4 has 5 Te at 3.23 to 3.88 Å and 7 Tl at 3.53 to 4.10 Å. Tl5 has 5 Te at 3.23 to 3.87 Å and 7 Tl at 3.65 to 4.12 Å. Tl6 has 3 Te (1 at 3.22, 1 at 3.31 and 1 at 3.40 Å) and 5 Tl at 3.53 to 3.84 Å. Tl7 has 3 Te (1 at 3.28, 1 at 3.30 and 1 at 3.34 Å) and 3 Tl (1 at 3.57, 1 at 3.73 and 1 at 3.78 Å). Tl8 has 4 Te at 3.21 to 3.70 Å and 3 Tl (1 at 3.57, 1 at 3.67 and 1 at 3.71 Å) [TlTe₄, all to one side, with angles of 72 to 160°; 1 more Te at 4.13 Å]. Tl9 has 6 Te at 3.43 to 3.53 Å [TlTe₆ octahedron, angles 86 to 93°]. Tl10 has 3 Te (1 at 3.23, 1 at 3.31 and 1 at 3.46 Å) and 4 Tl at 3.55 to 3.92 Å [1 more Te at 4.14 Å]. Tl11 has 4 Te at 3.27 to 3.68 Å and 1 Tl at 3.66 Å [TlTe₄, all to one side, with angles of 76 to 164°]. Te1 has 10 Tl at 3.45 to 3.94 Å. Te2 and Te3 have 8 Tl at 3.19 to 3.88 Å. Te4 and Te6 have 8 Tl at 3.21 to 3.56 Å. Te5 has 8 Tl at 3.23 to 3.70 Å.", "DFT ends in this structure both from the starting structure and from a learned potential's guess.", "Formation energy: −0.299 eV per atom, from hcp Tl (space group P6_3/mmc) and trigonal Te (space group P3_121).", "Magnetism: no moments survive from a start with parallel spins.", "Band gap (PBE): 0.69 eV, direct, at Γ. Spin–orbit coupling, which is left out, may narrow or close this gap. In our tests on 202 insulators with thallium, pooled over methods from PBE and r²SCAN to hybrids and G₀W₀, it took 0.15 eV off the gap in the median, and up to 1.0."]}, "run_times": {"this_calculation": ["The learned potential PET-MAD, first guess at the structure, which DFT may not use (66 atoms): 12 s on 4 vCPUs (Intel Xeon).", "PBE single point, 2 runs (66 atoms, 9 k-points, spin-polarised): 34 to 36 s each on 16 vCPUs (AMD EPYC).", "PBE relaxation, 3 runs (66 atoms): from 78 s (12 k-points, 7 steps) to 1.9 min (9 k-points, 7 steps) on 16 vCPUs, summing to 4.6 min.", "PBE single point with band energies, 2 runs (66 atoms, 12 k-points): 56 s (bands at 18 k-points) and 77 s (bands at 37 k-points) on 16 vCPUs (AMD EPYC).", "Together these used 2.1 vCPU-hours."]}}